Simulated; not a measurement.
{"formula": "Ru2Si3", "space_group": "Pbcn", "property": "core-level binding energy in X-ray photoemission", "of": {"line": "Si 2p3/2"}, "method": {"name": "HSE06 without the valence electrons' spin–orbit coupling, with a core electron taken out of one atom in a supercell of 80 atoms, and the valence electrons relaxed (ΔSCF)", "program": "dft", "known_error": "In our tests without moments, this calculation in HSE06 missed 25 measured lines of B to Ti by 0.45 eV on average, mostly on the low side."}, "notes": ["The hole leaves the supercell charged. The DFT code adds 0.11 eV for its periodic images, with the electrons' permittivity of 18.0 to 20.0 that it gives in r²SCAN.", "Counted from the valence band's top, an energy tells as much of that top as of the atom's charge, and a spectrum that is counted from the Fermi level would lie higher.", "The sites of Si are numbered as the structure lists them, and a value without a site is the mean over its atoms.", "The energies are the calculation's own, with no measured line to set their scale. In the supercell, the DFT code's search for a lower state of the electrons was off. Satellites, vibrations and surfaces are left out.", "The remaining notes are on the crystal's structure and ground state.", "In an intermetallic compound, boride, carbide or silicide of a transition metal, the gap in r²SCAN can be too wide as well as too narrow."], "caution": "The crystal's structure or ground state is in some doubt; see the notes after the results.", "values": {"binding_energy_from_the_valence_band_top_eV": 99.4, "binding_energy_from_the_valence_band_top_by_site_eV": {"Si1": 99.33, "Si2": 99.38, "Si3": 99.5}, "counted_from": "the valence band's top"}, "structure": {"cell": {"a": 11.084, "b": 8.946, "c": 5.536}, "sites": [["Ru", "4c", 0, 0.0399, 0.25], ["Ru", "4c", 0, 0.5761, 0.25], ["Ru", "8d", 0.2456, 0.1877, 0.2372], ["Si", "8d", 0.0739, 0.2062, 0.9428], ["Si", "8d", 0.1328, 0.3972, 0.3964], ["Si", "8d", 0.1792, 0.0631, 0.5869]], "relaxed_in": "r²SCAN", "starting_structure": "a calculated one from the Materials Project"}, "ground_state": {"method": "r²SCAN", "program": "dft", "energy_above_hull_meV_per_atom": 0, "magnetic_order": "none"}, "notes_on_the_results": {"notes": ["The same calculation in plain r²SCAN gives a mean of 101.15 eV. Part of that difference is the core's own, and alike in all of the element's crystals.", "The remaining notes are on the crystal's structure and ground state.", "Learned potentials relaxed some other structures of this formula and put them higher, and DFT didn't calculate them, so one may still be lower."]}, "run_times": {"this_property": ["HSE06 single point (40 atoms, 16 k-points): 61 s on 16 vCPUs (AMD EPYC).", "r²SCAN DFPT permittivity and Born charges with their ground state (40 atoms, 60 k-points, 160-point k-mesh for the density and further k-points of its own for the field's response): 4.5 min on 16 vCPUs (AMD EPYC).", "pydefect, image-charge correction: 1 s on 4 vCPUs (AMD EPYC).", "HSE06 ΔSCF core-level binding energy from a ground state and a spin-polarised core-hole run, 3 runs (80 atoms, 8 k-points): 76 to 79 min each on 32 vCPUs (AMD EPYC), summing to 3.9 h.", "r²SCAN single point (40 atoms, 16 k-points): 17 s on 4 vCPUs (AMD EPYC).", "r²SCAN ΔSCF core-level binding energy from a ground state and a spin-polarised core-hole run, 3 runs (80 atoms, 8 k-points): 1.8 to 2.5 min each on 16 vCPUs (AMD EPYC), summing to 6.1 min.", "Together these used 127 vCPU-hours."]}}